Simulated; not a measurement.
{"what": "Decomposition of CH3C(CH2)NCCH2 in the gas", "formula": "C5H7N", "about": "The first step by which one uncharged molecule falls into two, in the gas, which competes with atomic layer deposition. Routes of several steps, chains of radicals, reactions between molecules and those on surfaces weren't searched, and any of them can be far faster. The molecule is a precursor, a co-reactant or a possible by-product of a cycle that deposits a conductor, and may never have been made. Formulas show which atoms are joined, and no multiple bonds.", "method": {"program": "The DFT code, in Gaussian basis sets, with all electrons and scalar relativity (X2C), but for the values that are marked as in plane waves.", "search": "The learned potential OrbMol-v2 searched each species' shapes, conformers and spins. It also ranked the breaking of every bond outside a ring, and the usual eliminations, in which an atom or group moves through a ring of up to six to another that then leaves. It sought the saddles of up to six with low products. DFT followed the loss of each ligand from a metal, and what the potential found likeliest of the rest. Retro-ene steps, those that break two bonds of a ring, and most within one alkyl group weren't searched.", "structures": "The lowest few forms of each low spin, and the saddles, were relaxed in PBE0-D3(BJ), which also gave the harmonic vibrations. That used x2c-TZVPPall on C and H, and the energies' basis on other atoms.", "energies": "Single points on those structures, each with a search for lower electronic states, in x2c-TZVPPall (quadruple zeta from K on) with added diffuse functions, and with no counterpoise correction. Open shells are unrestricted, and so is a singlet where that lowers it. Each species has the spin that is lowest in ωB97M-V, which is the main method, and a saddle has the molecule's. ωB97M(2) is a double hybrid, which can fail badly for a partly filled d shell.", "CCSD(T)": "On restricted Hartree–Fock orbitals, in x2c-TZVPPall, plus MP2's change on going to x2c-QZVPPall with added diffuse functions. Hf to Hg instead have cc-pwCVTZ-PP and cc-pwCVQZ-PP, with core potentials. The valence is correlated, with any shells just under it. It isn't extrapolated to a complete basis.", "plane_waves": "Four functionals that are used on metals' surfaces are shown for comparison, and enter no rate. They are PAW single points on the same structures and spins, with 10 Å or more between periodic images, and cutoffs centred on 510 or 570 eV. RPBE has no dispersion, and optB88-vdW is close kin to rev-vdW-DF2, so their agreement shows little.", "thermal_terms": "An ideal gas of rigid rotors with unscaled harmonic vibrations, in one conformer. The entropy of modes under about 100 cm⁻¹ is damped by Grimme's formula. All the methods share these terms, and the spin–orbit shift.", "charges_and_bond_orders": "Intrinsic charges come from the DFT code's own form of intrinsic atomic orbitals, and bond orders are Wiberg–Mayer indices in similar orbitals.", "rates": "A channel with a saddle has transition-state theory's rate, with no tunnelling. One without is a rough ceiling, as no path was calculated: the equilibrium constant, times the rate at which its products would rejoin at every collision of hard spheres 5 Å across. That ceiling and kT/h cap every channel. A barrier to rejoining, a change of spin or the need to line up can make the real rate lower by powers of ten. Each is then slowed to 100 Pa of N2 by Lindemann and Hinshelwood's formula, with strong collisions and harmonic states. They're forward rates alone, and an error of 10 kJ/mol changes one 8-fold at 300 °C. The shared entropies' error can be tenfold too, and isn't in the spread."}, "check_against_measurements": "On 36 measured main-group bond enthalpies (nearly all to H, halogens or alkyls, and none of them to Ga or In), ωB97M-V is off by a mean of 10 kJ/mol (3.1%), and passes the marks that were set beforehand. Those had too few cases like this molecule's fastest channel to check it. Against 5 measured rates of silanes' and aluminium alkyls' eliminations at high pressure, the rates were off by a mean factor of 18.1 in ωB97M-V, 19.8 in PBE0-D3(BJ) and 86.0 in r²SCAN-D4. As free-energy barriers, in ωB97M-V, 8 differences between them of over 0.2 eV (0.68 on average) were 29% off, and 100% had the right sign. So ωB97M-V missed our pass mark (tenfold, with differences under 50% off and 85% right in sign). No transition metal's rate was checked, nor the slowing at low pressure.", "searched": {"starts_of_the_molecule": 32, "channels_ranked_by_the_learned_potential": 10, "saddles_sought": 2, "saddles_that_it_found": 0}, "doubts": ["A molecule with a ring or a multiple bond often falls apart fastest by a shift of hydrogen, a retro-ene step or its ring's opening, which the total lacks.", "Some of these results are doubtful; see the notes after them."], "channels": [{"reaction": "CH3C(CH2)NCCH2 → CH3CCH2 + CH2CN", "how": "a covalent bond breaks", "products_less_the_molecule": {"enthalpy_at_298_K_kJ_per_mol": {"ωB97M-V": 279.7, "PBE0-D3(BJ)": 279.3, "r²SCAN-D4": 257.2, "ωB97M(2)": 278.6, "CCSD(T)": 270.0}, "agreement": "They agree on its sign, and span 23 kJ/mol, or 8% of ωB97M-V's.", "the_same_in_plane_waves": {"rev-vdW-DF2": 284.7, "r²SCAN+rVV10": 259.1, "optB88-vdW": 275.0, "RPBE": 241.5}, "PBE0-D3(BJ)_entropy_at_298_K_and_1_bar_J_per_mol_K": 186}, "ceiling_on_the_forward_rate_at_300_°C": {"log10_per_s_in_100_Pa_of_N2": {"ωB97M-V": -5.8, "PBE0-D3(BJ)": -5.8, "r²SCAN-D4": -3.9, "ωB97M(2)": -5.7, "CCSD(T)": -4.9}, "in_ωB97M-V": {"at_high_pressure": {"log10_per_s": -5.8, "Arrhenius_energy_kJ_per_mol": 279, "log10_of_the_prefactor_per_s": 19.7}, "log10_of_the_share_of_10_Pa_of_this_reactant_that_this_step_alone_would_split_at_equilibrium": -5.8}}}, {"reaction": "CH3C(CH2)NCCH2 → CH2CCH2 + CH2CNH", "how": "an elimination", "products_less_the_molecule": {"enthalpy_at_298_K_kJ_per_mol": {"ωB97M-V": 131.0, "PBE0-D3(BJ)": 147.5, "r²SCAN-D4": 138.3, "ωB97M(2)": 140.0, "CCSD(T)": 136.9}, "agreement": "They agree on its sign, and span 16 kJ/mol, or 13% of ωB97M-V's.", "the_same_in_plane_waves": {"rev-vdW-DF2": 133.2, "r²SCAN+rVV10": 141.5, "optB88-vdW": 130.7, "RPBE": 104.4}, "PBE0-D3(BJ)_entropy_at_298_K_and_1_bar_J_per_mol_K": 158}, "saddle": "In 48 tries the learned potential found no saddle that joins these, which doesn't show that there is none. It has no rate."}], "these_channels_together": {"conditions": "10 Pa of the vapour in 100 Pa of N2. In ωB97M-V at 300 °C the fastest is CH3C(CH2)NCCH2 → CH3CCH2 + CH2CN, which has only a ceiling. It's for single molecules, with no oligomer counted.", "fastest_of_them_at_300_°C": "the same in every method", "log10_of_the_ceiling_on_the_forward_rate_per_s": {"100 °C": {"ωB97M-V": -19.4, "PBE0-D3(BJ)": -19.4, "r²SCAN-D4": -16.3, "ωB97M(2)": -19.3, "CCSD(T)": -18.1}, "200 °C": {"ωB97M-V": -11.1, "PBE0-D3(BJ)": -11.1, "r²SCAN-D4": -8.7, "ωB97M(2)": -11.0, "CCSD(T)": -10.1}, "300 °C": {"ωB97M-V": -5.8, "PBE0-D3(BJ)": -5.8, "r²SCAN-D4": -3.9, "ωB97M(2)": -5.7, "CCSD(T)": -4.9}, "400 °C": {"ωB97M-V": -2.1, "PBE0-D3(BJ)": -2.1, "r²SCAN-D4": -0.7, "ωB97M(2)": -2.0, "CCSD(T)": -1.5}}, "spread_across_methods_in_powers_of_ten": {"100 °C": 3.1, "200 °C": 2.5, "300 °C": 1.9, "400 °C": 1.4}, "°C_at_which_the_ceiling_on_the_forward_rate_reaches_0.01_per_s": {"ωB97M-V": 405, "PBE0-D3(BJ)": 405, "r²SCAN-D4": 355, "ωB97M(2)": 400, "CCSD(T)": 380}, "°C_at_which_CH3C(CH2)NCCH2 → CH3CCH2 + CH2CN_alone_would_split_1%_of_10_Pa_of_its_reactant_at_equilibrium": {"ωB97M-V": 545, "PBE0-D3(BJ)": 545, "r²SCAN-D4": 480, "ωB97M(2)": 540, "CCSD(T)": 515}}, "species": [{"species": "CH3C(CH2)NCCH2", "spin_in_ωB97M-V": "singlet", "in_PBE0-D3(BJ)": {"bond_lengths_Å": {"C–H": [1.08, 1.09], "C–C": [1.31, 1.33, 1.49], "C–N": [1.22, 1.41]}, "dipole_moment_D": 1.53, "highest_filled_level_eV": -6.74, "orbital_gap_eV": 5.79, "zero_point_energy_kJ_per_mol": 277.2, "entropy_at_298_K_J_per_mol_K": 334, "atoms_Å": "C 0.000 0.000 0.000; H 0.644 -0.488 0.718; H 0.419 0.350 -0.934; C -1.270 0.165 0.257; N -2.470 0.229 0.454; C -3.128 1.301 1.088; C -4.449 1.217 1.226; H -4.982 0.351 0.860; H -5.007 2.009 1.705; C -2.301 2.451 1.558; H -1.549 2.116 2.276; H -2.922 3.211 2.028; H -1.761 2.904 0.723"}}, {"species": "CH3CCH2", "spin_in_ωB97M-V": "doublet", "in_PBE0-D3(BJ)": {"bond_lengths_Å": {"C–H": [1.08, 1.09, 1.1], "C–C": [1.3, 1.46]}, "atoms_Å": "C 0.000 0.000 0.000; H 0.331 1.017 -0.225; H -1.011 -0.106 0.380; C 0.788 -1.023 -0.183; C 2.136 -1.336 -0.645; H 2.715 -1.835 0.136; H 2.113 -2.001 -1.511; H 2.674 -0.422 -0.933"}}, {"species": "CH2CN", "spin_in_ωB97M-V": "doublet", "in_PBE0-D3(BJ)": {"bond_lengths_Å": {"C–H": [1.08], "C–C": [1.38], "C–N": [1.17]}, "atoms_Å": "C 0.000 0.000 0.000; H 0.649 0.857 0.109; H -0.564 -0.137 -0.911; C -0.109 -0.915 1.022; N -0.201 -1.690 1.887"}}, {"species": "CH2CCH2", "spin_in_ωB97M-V": "singlet", "in_PBE0-D3(BJ)": {"bond_lengths_Å": {"C–H": [1.08], "C–C": [1.3]}, "atoms_Å": "C 0.000 0.000 0.000; H -0.101 0.753 0.773; H -0.840 -0.154 -0.668; C 1.090 -0.696 -0.121; C 2.181 -1.391 -0.241; H 2.994 -1.053 -0.872; H 2.307 -2.331 0.285"}}, {"species": "CH2CNH", "spin_in_ωB97M-V": "singlet", "in_PBE0-D3(BJ)": {"bond_lengths_Å": {"C–H": [1.08], "C–C": [1.3], "C–N": [1.22], "N–H": [1.02]}, "atoms_Å": "C 0.000 0.000 0.000; H 0.925 0.559 -0.013; H -0.065 -0.912 0.576; C -1.037 0.432 -0.663; N -1.966 0.773 -1.373; H -2.647 1.400 -0.952"}}], "relaxed_again_in_plane_waves": {"method": "From the same search, relaxed in rev-vdW-DF2 with the spin held, and with vibrations by finite differences. Its entropy is harmonic, at 1 bar, with softer modes raised to 50 cm⁻¹.", "species": [{"species": "CH3C(CH2)NCCH2", "in_rev-vdW-DF2": {"spin": "singlet", "entropy_at_298_K_J_per_mol_K": 340, "wavenumbers_cm⁻¹_(imaginary_as_negative)": "74 146 190 334 391 414 420 573 592 660 743 786 884 916 952 993 1030 1170 1260 1358 1380 1400 1424 1435 1642 2045 2942 2990 3042 3065 3074 3144 3167"}}]}, "notes_on_the_results": {"doubts": ["The total lacks CH3C(CH2)NCCH2 → CH2CCH2 + CH2CNH, which has no rate but may be faster."]}, "run_times": ["search over shapes, conformers and spins, with the learned potential OrbMol-v2, 5 runs (5 to 13 atoms): 12 to 25 s each on 4 vCPUs (AMD EPYC).", "rev-vdW-DF2 relaxations and vibrations in plane waves, in the DFT code (13 atoms): 765 s on 8 vCPUs (AMD EPYC).", "single points in four functionals in plane waves, in the DFT code, 6 runs (5 to 13 atoms): 70 to 203 s each on 8 vCPUs (AMD EPYC).", "PBE0-D3(BJ) relaxations and vibrations, in the DFT code, 5 runs (5 to 13 atoms): 21 to 59 s each on 4 vCPUs (AMD EPYC).", "single points in four functionals, with PBE0's charges and bond orders, in the DFT code, 5 runs (5 to 13 atoms): 15 to 49 s each on 4 vCPUs (AMD EPYC).", "survey of the ways to fall apart, with the learned potential OrbMol-v2 (13 atoms): 39 s on 4 vCPUs (AMD EPYC).", "CCSD(T) in a triple-zeta basis, and MP2 in a quadruple-zeta one, in the DFT code (13 atoms): 25 s on 16 vCPUs (AMD EPYC).", "CCSD(T) in a triple-zeta basis, and MP2 in a quadruple-zeta one, in the DFT code (8 atoms): 22 s on 8 vCPUs (AMD EPYC).", "CCSD(T) in a triple-zeta basis, and MP2 in a quadruple-zeta one, in the DFT code, 3 runs (5 to 7 atoms): 6 to 13 s each on 4 vCPUs (AMD EPYC).", "search for a saddle point, with the learned potential OrbMol-v2, 2 runs (13 atoms): 339 to 378 s each on 4 vCPUs (AMD EPYC)."]}